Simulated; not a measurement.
{"formula": "Co21GeWB6", "space_group": "Fm-3m", "property": "random alloy", "of": {"alloy": "Co21(Ge1-xWx)2B6", "x": 0.5}, "method": {"name": "r²SCAN on a special quasirandom cell of 116 atoms, at 0 K and without the entropy of mixing", "program": "The DFT code, and icet 4.0 for the arrangement", "known_error": "We have no test on such alloys, and in our tests on eight alloys of two metals, the mixing energy missed the measured or fitted one by 17 meV per atom on average, and by 48 in Cu–Au."}, "notes": ["In our tests two codes' mixing energies differed by up to 1.3 meV per atom, which here would be 0.08 eV in the interaction parameter.", "In our tests on metals, r²SCAN made strong magnets' moments 14% too large on average, and gave moments to many that have no magnetic order, which can also shift a mixing energy.", "The cell holds only 4 Ge atoms, so it is a rough stand-in for a random alloy.", "The distances are means over each shared site's 4 nearest atoms.", "r²SCAN puts the magnetic metals Cr, Fe and Co too low in energy beside many of their compounds, so one that has been made can seem unstable, most of all where that element is among its competing phases. In our tests, the formation energies of CoSb, Co₂P, Zr₂Co, HfCo₂, FeGe, FeSi and Cr₃Si lay about 0.1 to 0.2 eV per atom above measured ones, but those of Pt's alloys with Cr or Fe (CrPt₃, FePt, FePt₃ and Fe₃Pt) lay about as far below."], "values": {"mixing_energy_meV_per_atom": -2.5, "interaction_parameter_eV_per_shared_site": -0.147, "formation_energy_eV_per_atom": -0.122, "net_spin_moment_μB_per_atom": 0.87, "mean_sizes_of_spin_moments_in_atomic_spheres_μB": {"Co": 1.3, "W": 0.12, "B": 0.08}, "density_g_per_cm3": 9.21, "volume_Å3_per_atom": 9.7, "volume_above_vegards_law_percent": 0.1, "mean_nearest_neighbour_distances_Å": {"Co–Ge": 2.34, "Co–W": 2.38}}, "structure": {"cell": {"a": 10.399}, "sites": [["Co", "4a", 0, 0, 0], ["Co", "32f", 0.3812, 0.3812, 0.3812], ["Co", "48h", 0, 0.1707, 0.1707], [{"Ge": 0.5, "W": 0.5}, "8c", 0.25, 0.25, 0.25], ["B", "24e", 0.2767, 0, 0]], "relaxed_in": "r²SCAN", "starting_structure": "one between the relaxed Co21Ge2B6 and W2Co21B6, both begun in the structure of Co21Ge2B6, which is a calculated one from the Materials Project"}, "ground_state": {"method": "r²SCAN", "program": "dft", "energy_above_hull_meV_per_atom": 22}, "notes_on_the_results": {"notes": ["Among measured and predicted phases the hull is of Co, CoB (Pnma), WCoB (Pnma) and CoGe (Pnma), and lies 25 meV per atom below the end members in this structure, from which the mixing energy is taken.", "The mixing energy takes the end members on the cell's own k-points, and would be −2.5 meV per atom with them on their usual meshes. In our tests on small cells of metals, the k-points left errors of up to 4 meV per atom in the mixing energy.", "The cell's spins were started in the ferromagnetic order that was found for Co21Ge2B6, but any on W as they lie in W2Co21B6. No other start was tried, so a lower state may exist, and a real alloy's spins may be disordered. The mixing energy is taken from each end member's own lowest state, which for W2Co21B6 is ferromagnetic.", "The structure is the supercell's average, in Co21Ge2B6's symmetry, and the atoms lie up to 0.03 Å from its sites. A learned potential took the relaxation's first steps, and DFT finished it.", "The formation energy is relative to ferromagnetic fcc Co (lower in r²SCAN than its usual form), diamond Ge, bcc W and α-rhombohedral B."]}, "run_times": {"this_property": ["r²SCAN single point, 5 runs (29 atoms): from 12 s (6×6×6 k-mesh, light settings) to 97 s (7×7×7 k-mesh, spin-polarised) on 4 vCPUs, summing to 4.6 min.", "r²SCAN single point, 2 runs (29 atoms, 6×6×6 k-mesh, spin-polarised, light settings): 11 to 15 s each on 16 vCPUs (AMD EPYC).", "r²SCAN single point (58 atoms, 108 k-points, spin-polarised, light settings): 4 s on one H100 GPU.", "r²SCAN relaxation (29 atoms, 5×5×5 k-mesh, spin-polarised, 5 steps): 20 s on 16 vCPUs (AMD EPYC).", "r²SCAN relaxation (58 atoms, 72 k-points, spin-polarised, 8 steps): 7 s on one H100 GPU.", "r²SCAN relaxation, 2 runs (29 atoms, 5×5×5 k-mesh, spin-polarised): 33 s (5 steps) and 83 s (6 steps) on 4 vCPUs.", "r²SCAN single point, 2 runs (29 atoms, 6×6×6 k-mesh, spin-polarised, light settings): 2.9 to 4.1 min each on 16 vCPUs.", "r²SCAN single point, 2 runs (29 atoms, 6×6×6 k-mesh, spin-polarised, light settings): 3.1 to 6.6 min each on 32 vCPUs (AMD EPYC).", "r²SCAN single point (58 atoms, 108 k-points, spin-polarised, light settings): 3.3 min on one H100 GPU.", "r²SCAN single point, with its SCF unconverged, 2 runs (spin-polarised, light settings): 5.1 min (58 atoms, 108 k-points) and 8.2 min (29 atoms, 6×6×6 k-mesh) on 16 vCPUs (AMD EPYC).", "r²SCAN single point with band energies (29 atoms, 7×7×7 k-mesh, bands at 47 k-points, spin-polarised): 1.8 min on 4 vCPUs (Intel Xeon 6975P-C).", "The learned potential PET-OMat, first guess at the structure, which DFT may not use (29 atoms): 12 s on 4 vCPUs (AMD EPYC).", "r²SCAN single point, 2 runs (29 atoms): 25 s (6×6×6 k-mesh, light settings) and 28 s (3×3×3 k-mesh, spin-polarised) on 4 vCPUs (Intel Xeon).", "r²SCAN single point, 14 runs (spin-polarised): from 8 s to 3.8 min (both of those: 29 atoms, 6×6×6 k-mesh, light settings) on 16 vCPUs, summing to 11 min.", "r²SCAN single point (116 atoms, 100 k-points, spin-polarised): 26 min on 32 vCPUs (Intel Xeon).", "r²SCAN relaxation, 4 runs (spin-polarised): from 26 s (29 atoms, 5×5×5 k-mesh, 7 steps) to 12 min (116 atoms, 45 k-points, 5 steps) on 16 vCPUs, summing to 14 min.", "r²SCAN single point with band energies (29 atoms, 7×7×7 k-mesh, bands at 47 k-points, spin-polarised): 31 s on 16 vCPUs (AMD EPYC).", "The learned potential PET-OMat, relaxations of the shaken end members, with the choice of their supercell (116 atoms): 33 s on 4 vCPUs (AMD EPYC).", "icet and the learned potential PET-OMat, search for a special quasirandom structure, and its relaxation to start DFT from (116 atoms): 21 s on 4 vCPUs (AMD EPYC).", "Together these used 32 vCPU-hours and 3.5 min of an H100.", "Its runs, timed or not, include those on its pure end members."]}}